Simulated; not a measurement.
{"formula": "Mg2CuAu3", "space_group": "Cmmm", "property": "orbital make-up of the electronic states", "method": {"name": "r²SCAN, with Löwdin's projections of the states", "program": "our DFT code", "known_error": "In our tests on 61 crystals, our DFT code and VASP agreed within 0.05 eV on a centre and 1 point on a share nine times in ten, but another choice of orbitals often changes a share by 10 to 60% of itself, and typically moves a centre by 0.1 eV, or by 0.3 for an early metal's d and 0.7 for a metal's p."}, "notes": ["Our DFT code projects the states on free atoms' orbitals, made orthogonal by Löwdin's method, and our own script averages over energy, so counts and shares are approximate.", "A shell's centre is the mean energy of the middle 80% of its filled states, over all its element's atoms, and its marks are the means around their 10% and 90% points. Its count includes its share of the bonds, so a formally empty shell has one too.", "Energies are from the Fermi level, and states are counted down to −12 eV. A shell may have gaps between its marks, so its centre is a mean and needn't be a level. Weight in a distant band can pull a mark far out, and the centre too.", "Densities of states are of both spins, and are converged to about 5%, except beside narrow peaks and in dips. Those at the Fermi level are averaged over about 0.1 eV, so beside a steep edge they take in its tail.", "These states are calculated without spin–orbit coupling, which would split Au 5d."], "caution": "Some of these results are doubtful; see the notes after them.", "structure": {"cell": {"a": 4.529, "b": 13.603, "c": 6.381}, "sites": [["Mg", "2a", 0, 0, 0], ["Mg", "2d", 0, 0, 0.5], ["Mg", "4i", 0, 0.3349, 0], ["Cu", "4j", 0, 0.3397, 0.5], ["Au", "4l", 0, 0.5, 0.2529], ["Au", "8n", 0, 0.1729, 0.2652]], "relaxed_in": "r²SCAN", "starting_structure": "a calculated one from the Alexandria database"}, "values": {"filled_shells": {"Cu 3d": {"electrons_per_atom": 9.8, "centre_eV": -2.49, "lower_mark_eV": -4.4, "upper_mark_eV": -1.9}, "Au 5d": {"electrons_per_atom": 9.8, "centre_eV": -4.99, "lower_mark_eV": -6.2, "upper_mark_eV": -3.3}}, "states_at_the_fermi_level_per_eV_per_atom": 0.27, "mean_states_per_eV_per_atom_in_ranges_from_the_fermi_level": {"−1.5 to 0 eV": 0.31, "−0.3 to 0 eV": 0.28, "0 to 0.3 eV": 0.26, "0 to 1.5 eV": 0.24}, "shares_at_the_fermi_level_percent": {"Au 5d": 10, "Cu 3d": 6, "the rest": 85}, "states_at_the_fermi_level_per_eV_per_atom_of_its_element": {"Cu 3d": 0.091, "Au 5d": 0.054}}, "ground_state": {"method": "r²SCAN", "program": "our DFT code", "energy_above_hull_meV_per_atom": 19, "magnetic_order": "none"}, "notes_on_the_results": {"notes": ["Within 1.5 eV of the Fermi level the density of states, per eV and atom and averaged over about 0.1 eV, is highest (0.36) at the lower end of that range. Within 1.5 eV of the Fermi level it is lowest (0.23) at +1.45 eV.", "The rest of the states lies in shells that aren't named, such as most elements' outer s, or in no orbital, as between the atoms. At the Fermi level it is so large that the named shells are a poor description. Most metals' empty p shells aren't projected on, so their neighbours' counts and shares take in part of that weight."]}, "run_times": {"this_property": ["Our DFT code, r²SCAN single point with density of states (12 atoms, 384 k-points, 2,475-point k-mesh for the density of states): 49 s on 16 vCPUs (Intel Xeon)."]}}